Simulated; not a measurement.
{"series": "SiI2OH* → SiI2* + OH*, on the clean faces of conductors", "what_changes": "the face", "about": "These values are gathered from the members' own records, and the series may have further members that aren't given here. A pair of members is compared in the methods that have both. The methods disagree on it if two put it in opposite orders, each by more than any stated margin, and it's otherwise too close to tell if one is within that margin. Signs are counted likewise. A percentage is null where the mean size is within the margin. Agreement between methods doesn't show that they're right.", "quantities": [{"quantity": "the reaction's energy, in eV", "methods_and_checks": ["Plane-wave PAW DFT. rev-vdW-DF2 made the structures and vibrations, from starts that learned potentials proposed, and r²SCAN+rVV10, optB88-vdW and RPBE are single points on those structures. optB88-vdW is close kin to rev-vdW-DF2, so their agreement shows little, and RPBE has no dispersion, so it binds large fragments too weakly. A star marks what is adsorbed. Each fragment is alone in its cell on a clean face, where a film that grows is crowded and rough. Energies are electronic, with no zero-point energy unless they say so. Against 9 binding energies of H, O and small molecules on Ru, Rh and Ir, derived from measurements, the mean absolute error was 0.33 eV (29% of the mean size) in rev-vdW-DF2, 0.49 (43%) in r²SCAN+rVV10, 0.33 (29%) in optB88-vdW and 0.29 (25%) in RPBE. In rev-vdW-DF2, all of them were too strong. RPBE's error is mostly that of NH₃ and two alkanes, which it binds too weakly or not at all. In rev-vdW-DF2, 7 differences between them of over 0.2 eV (0.61 on average) were 25% off, and 100% had the right sign. So rev-vdW-DF2 missed our pass mark (0.2 eV and 25%, with differences under 50% off and 85% right in sign). Trends between faces are barely tested. No measured case had a halogen, a precursor or a large ligand, or was on Mo or a compound."], "members": [{"member": "CsCl-type RuSi(110)", "rev-vdW-DF2": 1.17, "r²SCAN+rVV10": 1.43, "optB88-vdW": 1.02, "RPBE": 1.21}, {"member": "Mo₃Si(110)", "rev-vdW-DF2": 0.4, "r²SCAN+rVV10": 0.54, "optB88-vdW": 0.42, "RPBE": 0.45}, {"member": "Mo₅Si₃(110)", "rev-vdW-DF2": -0.12, "r²SCAN+rVV10": -0.11, "optB88-vdW": -0.12, "RPBE": -0.14}, {"member": "hexagonal MoSi₂(10-11)", "note": "SiI2* moves an atom of the slab by 0.87 Å, so it doesn't simply lie on the face as that was cut.", "rev-vdW-DF2": -0.31, "r²SCAN+rVV10": -0.41, "optB88-vdW": -0.36, "RPBE": -0.22}, {"member": "tetragonal MoSi₂(110)", "rev-vdW-DF2": 0.53, "r²SCAN+rVV10": 0.64, "optB88-vdW": 0.55, "RPBE": 0.73}, {"member": "tetragonal MoSi₂(112)", "note": "SiI2* has a pose 0.12 eV lower in rev-vdW-DF2 that counts as broken, though its Si–I distance is only 3.30 Å, so its energy depends on where a bond is taken to end.", "rev-vdW-DF2": -0.18, "r²SCAN+rVV10": -0.21, "optB88-vdW": -0.24, "RPBE": -0.29}, {"member": "tetragonal WSi₂(112)", "note": "SiI2* has a pose 0.14 eV lower in rev-vdW-DF2 that counts as broken, though its I–Si distance is only 3.29 Å, so its energy depends on where a bond is taken to end.", "rev-vdW-DF2": -0.26, "r²SCAN+rVV10": -0.3, "optB88-vdW": -0.32, "RPBE": -0.36}], "agreement": {"margin": 0.05, "all methods but RPBE": {"on_each_member's_sign": {"agree": 7, "disagree": 0}, "on_each_pair's_order": {"agree": 20, "disagree": 0, "too_close_to_tell": 1}}, "all methods": {"on_each_member's_sign": {"agree": 7, "disagree": 0}, "on_each_pair's_order": {"agree": 19, "disagree": 2}}, "r²SCAN+rVV10 against rev-vdW-DF2": {"on_each_member's_sign": {"agree": 7, "disagree": 0}, "on_each_pair's_order": {"agree": 20, "disagree": 0, "too_close_to_tell": 1}, "mean_difference": 0.05, "mean_absolute_difference_as_percent_of_the_mean_size": 23.2, "mean_absolute_difference_in_changes_between_members_as_percent_of_their_mean_size": 23.9}, "optB88-vdW against rev-vdW-DF2": {"on_each_member's_sign": {"agree": 7, "disagree": 0}, "on_each_pair's_order": {"agree": 20, "disagree": 0, "too_close_to_tell": 1}, "mean_difference": -0.04, "mean_absolute_difference_as_percent_of_the_mean_size": 12.1, "mean_absolute_difference_in_changes_between_members_as_percent_of_their_mean_size": 11.1}, "RPBE against rev-vdW-DF2": {"on_each_member's_sign": {"agree": 7, "disagree": 0}, "on_each_pair's_order": {"agree": 19, "disagree": 1, "too_close_to_tell": 1}, "mean_difference": 0.0214, "mean_absolute_difference_as_percent_of_the_mean_size": 20.5, "mean_absolute_difference_in_changes_between_members_as_percent_of_their_mean_size": 20.9}}}, {"quantity": "the barrier, as the rise from the reactants to the highest of them, the top and the products, in eV", "methods_and_checks": ["Plane-wave PAW DFT. rev-vdW-DF2 made the structures and vibrations, from starts that learned potentials proposed, and r²SCAN+rVV10, optB88-vdW and RPBE are single points on those structures. optB88-vdW is close kin to rev-vdW-DF2, so their agreement shows little, and RPBE has no dispersion, so it binds large fragments too weakly. A star marks what is adsorbed. Each fragment is alone in its cell on a clean face, where a film that grows is crowded and rough. Energies are electronic, with no zero-point energy unless they say so. Against 15 barriers of small molecules on Ru, Rh, Ir and NiAl, derived from measurements (three are those of functionals that match molecular beams, one of them RPBE), the mean absolute error was 0.41 eV (46% of the mean size) in rev-vdW-DF2, 0.50 (55%) in r²SCAN+rVV10, 0.35 (39%) in optB88-vdW and 0.16 (18%) in RPBE. On average rev-vdW-DF2 put the 7 from the gas 0.56 eV (77%) too low, the 5 splittings on the surface 0.29 eV (31%) too low and the 3 recombinations 0.28 eV (22%) too high. In rev-vdW-DF2, 29 differences between them of over 0.2 eV (0.87 on average) were 58% off, and 86% had the right sign. So rev-vdW-DF2 missed our pass mark (0.2 eV and 25%, with differences under 50% off and 85% right in sign). RPBE met it. Trends between faces are barely tested. No measured case had a halogen, a precursor or a large ligand, or was on Mo or a silicide."], "members": [{"member": "CsCl-type RuSi(110)", "rev-vdW-DF2": 1.24, "r²SCAN+rVV10": 1.43, "optB88-vdW": 1.1, "RPBE": 1.21}, {"member": "Mo₃Si(110)", "rev-vdW-DF2": 1.02, "r²SCAN+rVV10": 1.05, "optB88-vdW": 1.03, "RPBE": 0.89}, {"member": "Mo₅Si₃(110)", "rev-vdW-DF2": 0.53, "r²SCAN+rVV10": 0.59, "optB88-vdW": 0.55, "RPBE": 0.41}, {"member": "hexagonal MoSi₂(10-11)", "note": "SiI2* moves an atom of the slab by 0.87 Å, so it doesn't simply lie on the face as that was cut.", "rev-vdW-DF2": 0.12, "r²SCAN+rVV10": 0.15, "optB88-vdW": 0.11, "RPBE": 0.11}, {"member": "tetragonal MoSi₂(110)", "rev-vdW-DF2": 1.05, "r²SCAN+rVV10": 1.06, "optB88-vdW": 1.05, "RPBE": 1.01}, {"member": "tetragonal MoSi₂(112)", "note": "The saddle's mode hardly changes the reacting O–Si distance, so it's mainly another motion, such as a turn, a slide or an approach to the slab. SiI2* has a pose 0.12 eV lower in rev-vdW-DF2 that counts as broken, though its Si–I distance is only 3.30 Å, so its energy depends on where a bond is taken to end.", "rev-vdW-DF2": 0.16, "r²SCAN+rVV10": 0.18, "optB88-vdW": 0.12, "RPBE": 0.21}, {"member": "tetragonal WSi₂(112)", "note": "On the lowest proposed path DFT found no saddle, and its start relaxed straight to the products. SiI2* has a pose 0.14 eV lower in rev-vdW-DF2 that counts as broken, though its I–Si distance is only 3.29 Å, so its energy depends on where a bond is taken to end.", "rev-vdW-DF2": 0.02, "r²SCAN+rVV10": 0.08, "optB88-vdW": 0.0, "RPBE": 0.08}], "agreement": {"margin": 0.05, "all methods but RPBE": {"on_each_member's_sign": {"agree": 6, "disagree": 0, "too_close_to_tell": 1}, "on_each_pair's_order": {"agree": 18, "disagree": 0, "too_close_to_tell": 3}}, "all methods": {"on_each_member's_sign": {"agree": 6, "disagree": 0, "too_close_to_tell": 1}, "on_each_pair's_order": {"agree": 17, "disagree": 0, "too_close_to_tell": 4}}, "r²SCAN+rVV10 against rev-vdW-DF2": {"on_each_member's_sign": {"agree": 6, "disagree": 0, "too_close_to_tell": 1}, "on_each_pair's_order": {"agree": 19, "disagree": 0, "too_close_to_tell": 2}, "mean_difference": 0.0571, "mean_absolute_difference_as_percent_of_the_mean_size": 9.7, "mean_absolute_difference_in_changes_between_members_as_percent_of_their_mean_size": 10.2}, "optB88-vdW against rev-vdW-DF2": {"on_each_member's_sign": {"agree": 6, "disagree": 0, "too_close_to_tell": 1}, "on_each_pair's_order": {"agree": 18, "disagree": 0, "too_close_to_tell": 3}, "mean_difference": -0.0257, "mean_absolute_difference_as_percent_of_the_mean_size": 5.8, "mean_absolute_difference_in_changes_between_members_as_percent_of_their_mean_size": 9.4}, "RPBE against rev-vdW-DF2": {"on_each_member's_sign": {"agree": 6, "disagree": 0, "too_close_to_tell": 1}, "on_each_pair's_order": {"agree": 18, "disagree": 0, "too_close_to_tell": 3}, "mean_difference": -0.0314, "mean_absolute_difference_as_percent_of_the_mean_size": 10.6, "mean_absolute_difference_in_changes_between_members_as_percent_of_their_mean_size": 14.7}}}]}